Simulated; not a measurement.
{"formula": "BaNiSn", "space_group": "C2/m", "property": "relaxed structure and formation energy", "method": {"name": "r²SCAN", "program": "dft", "known_error": "On alloys and other crystals with few anions or none in our tests, it missed measured formation enthalpies by 0.05 eV per atom and volumes by 1.5% on average. Its competing phases and elements may have used any of our builds. Put on one zero, their energies agreed within 0.13 meV per atom in nine of ten, but about one magnetic run in fifty ended in another state."}, "notes": ["A learned potential took the relaxation's first steps, and DFT finished it. No distortion of lower symmetry was looked for, except any that an order of spins or orbitals brings, so the crystal may be unstable against one.", "The values with spin–orbit coupling rest on a further run, with no atom moved. All the others leave it out.", "The hull is built from a list of measured and predicted phases of these elements, in the same method. Most of those were relaxed by a learned potential and then loosely by DFT, which in a few left the potential's cell as it was.", "In our tests the cohesive energies of 22 transition metals missed by 0.4 eV per atom on average, and a compound carries its elements' errors in proportion.", "The states at the Fermi level are averaged over about 0.1 eV.", "The formation energy is relative to bcc Ba, ferromagnetic fcc Ni and grey Sn.", "r²SCAN puts grey tin, the reference for Sn, about 0.1 eV per atom too far below white tin, the metal (against the real difference in Mehl et al., arXiv:2010.07168). So a metal's formation energy can be about 0.1 eV too high for each Sn atom, as our fit to measured intermetallics also finds, with a wide scatter. That changes its energy above the hull only where elemental Sn is a competing phase."], "caution": "Some of these results are doubtful; see the notes after them.", "values": {"formation_energy_eV_per_atom": -0.49, "energy_above_hull_meV_per_atom": 74, "cohesive_energy_eV_per_atom": 3.81, "band_gap_eV": 0.0, "states_at_fermi_level_per_eV_per_atom": 0.6, "unenhanced_sommerfeld_coefficient_mJ_per_K2_per_mol_of_atoms": 1.41, "density_g_per_cm3": 6.22, "volume_Å3_per_atom": 28.0, "magnetic_order": "none", "formation_energy_with_spin_orbit_eV_per_atom": -0.493, "band_gap_with_spin_orbit_eV": 0.0, "states_at_fermi_level_with_spin_orbit_per_eV_per_atom": 0.6, "dimensions_of_bonding": 3, "is_polar": false, "nearest_neighbours_Å": {"Ni–Sn": 2.52, "Ba–Ni": 2.99}, "neighbours": {"Ba": "4 Ni (1 at 2.99, 1 at 3.54 and 2 at 3.61 Å), 7 Sn at 3.62 to 3.77 Å and 1 Ba at 3.84 Å", "Ni": "3 Sn (1 at 2.52 and 2 at 2.53 Å), 2 Ni at 2.62 Å and 4 Ba (1 at 2.99, 1 at 3.54 and 2 at 3.61 Å)", "Sn": "3 Ni (1 at 2.52 and 2 at 2.53 Å) and 7 Ba at 3.62 to 3.77 Å"}, "shortest_distances_of_other_pairs_Å": {"Sn–Sn": 3.89}, "lowest_mixture_of_other_formulas": [{"formula": "BaSn", "space_group": "Cmcm", "share_of_atoms": 0.667, "formation_energy_eV_per_atom": -0.846, "structure_is_from": "the Materials Project"}, {"formula": "Ni", "share_of_atoms": 0.333}], "energy_above_that_mixture_meV_per_atom": 74}, "structure": {"cell": {"a": 12.746, "b": 4.431, "c": 6.037, "beta": 99.77}, "sites": [["Ba", "4i", 0.1106, 0, 0.3199], ["Ni", "4i", 0.2099, 0, 0.9046], ["Sn", "4i", 0.3848, 0, 0.1737]], "relaxed_in": "r²SCAN", "before_relaxation": {"source": "a calculated one from the Alexandria database", "space_group": "C2/m", "cell": {"a": 12.746, "b": 4.478, "c": 6.057, "beta": 99.92}, "sites": [["Ba", "4i", 0.1127, 0, 0.324], ["Ni", "4i", 0.21, 0, 0.9007], ["Sn", "4i", 0.3882, 0, 0.1709]]}}, "notes_on_the_results": {"notes": ["Another structure of this formula, one built by analogy with a form of BaNiGe, in space group Pnma, lies 5 meV per atom above the crystal, which counts as a tie, and has nearly the same volume.", "No lower state came from starting with parallel or opposed spins."]}, "run_times": {"relaxation_and_ground_state": ["The learned potential PET-OMat, first guess at the structure, which DFT may not use (6 atoms): 12 s on 4 vCPUs (AMD EPYC).", "r²SCAN single point, 10 runs (6 atoms): from 9 s (240 k-points, light settings) to 56 s (576 k-points) on 4 vCPUs, summing to 3.2 min.", "r²SCAN single point, 4 runs (12 atoms, spin-polarised, light settings): from 11 s to 21 s (both of those: 120 k-points) on 16 vCPUs (Intel Xeon), summing to 66 s.", "r²SCAN relaxation (6 atoms, 240 k-points, 7 steps): 12 s on 16 vCPUs (Intel Xeon).", "r²SCAN single point with band energies (6 atoms, 270 k-points, bands at 404 k-points): 7 s on 16 vCPUs (AMD EPYC).", "r²SCAN single point with density of states (6 atoms, 135 k-points, 1,080-point k-mesh for the density of states): 7 s on 16 vCPUs (AMD EPYC).", "r²SCAN+SOC single point with density of states (6 atoms, 135 k-points, 1,080-point k-mesh for the density of states): 20 s on 16 vCPUs (AMD EPYC).", "Together these used 44 vCPU-minutes."]}}